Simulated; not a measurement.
{"formula": "W3Te2Se4", "space_group": "P-6m2", "property": "surface energy and band edges", "of": {"face": "(0 0 0 1)", "termination": "Se, with W at 1.64 Å, Se at 3.28 Å and Te at 6.66 Å beneath it as cut"}, "method": {"name": "r²SCAN+rVV10 on a slab, with HSE06 for the band edges that are marked so", "program": "dft", "known_error": "In our tests on ten faces, ionisation energies were on average 0.4 eV off in HSE06 and 0.8 in r²SCAN, and up to 1.1 and 1.7 too low (MgO), and seven faces' affinities 0.3 and 0.4 eV off on average, and up to 0.9 and 1.2; the surface energy is untested."}, "notes": ["Layers, chains or molecules can stay where the learned potential left them, with forces under the limit, so the outer atoms' moves are unsure.", "The cut breaks no bond between nearest neighbours.", "The slab is bare and stoichiometric. A learned potential (PET-OMat) chose its cut and starting positions, from which r²SCAN+rVV10 relaxed it, with its middle held. A reconstruction may have been missed.", "The remaining notes are on the crystal's structure and ground state.", "Without spin–orbit coupling, a narrow gap in r²SCAN+rVV10 of a compound of Sb, Te, Hg or Tl can be too wide as well as too narrow.", "With spin–orbit coupling a gap in r²SCAN+rVV10 is usually too narrow, so it needn't be nearer the real one than the gap without."], "structure": {"cell": {"a": 3.373, "c": 20.91}, "sites": [["W", "1a", 0, 0, 0], ["W", "2h", "1/3", "2/3", 0.3295], ["Te", "2h", "1/3", "2/3", 0.0893], ["Se", "2g", 0, 0, 0.251], ["Se", "2g", 0, 0, 0.4079]], "relaxed_in": "r²SCAN+rVV10", "starting_structure": "a calculated one from the Alexandria database", "slab": {"atoms": 18, "thickness_A": 41.8, "surface_cell": {"a": 3.37, "b": 3.37, "gamma": 120.0}}}, "values": {"surface_energy_J_per_m2": 0.12, "cleavage_energy_meV_per_A2": 15.5, "ionisation_energy_eV": 4.84, "electron_affinity_eV": 4.03, "ionisation_energy_hse06_eV": 4.94, "electron_affinity_hse06_eV": 3.84, "gap_at_face_eV": 0.81, "tensile_surface_stress_averaged_over_directions_N_per_m": 0.0, "outer_atoms_move_out_from_slab_middle_A": {"Se": 0.0}}, "ground_state": {"method": "r²SCAN+rVV10", "program": "dft", "energy_above_hull_meV_per_atom": 50, "magnetic_order": "none"}, "notes_on_the_results": {"notes": ["The values leave out spin–orbit coupling, which takes the crystal's gap from 0.81 to 0.57 eV, and can move both band edges."]}, "run_times": {"this_property": ["The learned potential PET-OMat, first guess at the structure, which DFT may not use (9 atoms): 9 s on 4 vCPUs (AMD EPYC).", "The learned potential PET-OMat, screening and relaxations of candidate slabs (at most 128 atoms, 15 faces): 5.2 min on 16 vCPUs (AMD EPYC).", "r²SCAN+rVV10 relaxation in a fixed cell (9 atoms, 25 k-points, cell with vacuum, 2 steps): 12 s on 4 vCPUs (Intel Xeon).", "r²SCAN+rVV10 relaxation in a fixed cell (18 atoms, 25 k-points, cell with vacuum, 2 steps): 5 s on 16 vCPUs (AMD EPYC).", "r²SCAN+rVV10 single point, 4 runs: from 8 s (9 atoms, 16 k-points, cell with vacuum) to 29 s (18 atoms, 36 k-points, cell with vacuum) on 4 vCPUs (Intel Xeon), summing to 68 s.", "r²SCAN+rVV10 single point with band energies (18 atoms, 36 k-points, bands at 19 k-points, cell with vacuum): 38 s on 16 vCPUs (Intel Xeon).", "r²SCAN+rVV10 single point with band energies, 2 runs (9 atoms, bands at 1 k-point): 13 s (36 k-points) and 20 s (128 k-points) on 4 vCPUs (Intel Xeon).", "HSE06 single point with band energies (9 atoms, 128 k-points, bands at 3 k-points): 45 s on 16 vCPUs (AMD EPYC).", "HSE06 single point (9 atoms, 16 k-points, cell with vacuum): 15 s on 16 vCPUs (Intel Xeon).", "Together these used 2.0 vCPU-hours."]}}